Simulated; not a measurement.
{"formula": "Ag5In2Sn2", "space_group": "P-1", "property": "plasma frequency and Fermi velocity", "method": {"name": "r²SCAN", "program": "The DFT code and BoltzTraP2 26.3.1", "known_error": "In our tests on 28 metals, its plasma frequencies missed the measured ones by 13% in the median and were mostly too high, most of all in the magnets Fe and FeSn, at 1.7 and 2.6 times the measured."}, "notes": ["BoltzTraP2 interpolated the bands from 13106 irreducible k-points. The sums over the Fermi surface are at 300 K, without spin–orbit coupling. The plasma frequency is Drude's, unscreened. All electrons are taken to have one mean free path λ, which isn't calculated. Correlations that make electrons heavier are left out.", "The remaining notes are on the crystal's structure and ground state.", "The crystal's structure is within 0.1 Å of space group C2/m.", "r²SCAN puts grey tin, the reference for Sn, about 0.1 eV per atom too far below white tin, the metal (against the real difference in Mehl et al., arXiv:2010.07168). So a metal's formation energy can be about 0.1 eV too high for each Sn atom, as our fit to measured intermetallics also finds, with a wide scatter. That changes its energy above the hull only where elemental Sn is a competing phase."], "structure": {"cell": {"a": 3.242, "b": 5.245, "c": 11.865, "alpha": 100.9, "beta": 90.26, "gamma": 108.29}, "sites": [["Ag", "1a", 0, 0, 0], ["Ag", "2i", 0.1317, 0.2635, 0.4433], ["Ag", "2i", 0.3041, 0.6044, 0.098], ["In", "2i", 0.3905, 0.7874, 0.7961], ["Sn", "2i", 0.3776, 0.7611, 0.3463]], "relaxed_in": "r²SCAN", "starting_structure": "a calculated one from the Alexandria database"}, "values": {"plasma_frequency_eV": 5.6, "rms_fermi_velocity_1e5_m_per_s": 9.42, "resistivity_times_mean_free_path_1e-16_ohm_m2": 15.7, "lowest_plasma_frequency_eV": 4.68, "highest_plasma_frequency_eV": 6.57, "resistivity_times_mean_free_path_along_best_axis_1e-16_ohm_m2": 11.9, "resistivity_times_mean_free_path_along_worst_axis_1e-16_ohm_m2": 21.3}, "ground_state": {"method": "r²SCAN", "program": "dft", "energy_above_hull_meV_per_atom": 104, "magnetic_order": "none"}, "notes_on_the_results": {"notes": ["The plasma frequency is 6.57 eV along a, 5.39 at 26° from [01−1] and 4.68 at 21° from [111], with a root mean square of 5.60. On their own k-mesh, these sums have 0.28 states per eV and atom at the Fermi level.", "The resistivity times λ is 11.9 × 10⁻¹⁶ Ω m² along a, 16.8 at 31° from b and 21.3 at 15° from [111], with a harmonic mean of 15.7."]}, "run_times": {"this_property": ["r²SCAN single point with band energies, 25 runs (9 atoms, 280 k-points): from 19 s (bands at 218 k-points) to 44 s (bands at 1,093 k-points) on 16 vCPUs (AMD EPYC), summing to 14 min.", "BoltzTraP2, band interpolation and Boltzmann transport, 3 runs (9 atoms): from 9 s (5 bands, 218 irreducible k-points) to 26 s (6 bands, 1,766 irreducible k-points) on 4 vCPUs (AMD EPYC), summing to 48 s.", "BoltzTraP2, band interpolation and Boltzmann transport, 2 runs (9 atoms, 6 bands): 59 s (4,916 irreducible k-points) and 8.3 min (13,106 irreducible k-points) on 32 vCPUs.", "Together these used 8.8 vCPU-hours."]}}